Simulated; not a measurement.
{"series": "Capture at the levels of Hf_Al–Zr_Al in α-Al₂O₃", "what_changes": "the charge", "about": "These values are gathered from the members' own records, and the series may have further members that aren't given here. A pair of members is compared in the methods that have both. The methods disagree on it if two put it in opposite orders, each by more than any stated margin, and it's otherwise too close to tell if one is within that margin. Signs are counted likewise. A percentage is null where the mean size is within the margin. Agreement between methods doesn't show that they're right.", "quantities": [{"quantity": "the level above the valence band, in eV", "methods_and_checks": ["DFT, in supercells of 120 to 224 sites, with the screened hybrid HSE06, r²SCAN with 1/ε∞ of exact exchange (DD-r²SCAN), the middle-range hybrid HISS and plain r²SCAN. Each has its own band edges and its own curves, along the line between the two charges' minima. A small v is a vacancy. HSE06's levels passed their lab check, missing 55 measured ones, mostly in Si, Ge and GaN, by 0.13 eV on average (10% of the gap), while HISS's and r²SCAN's failed it. HSE06's differences within a host missed by 0.14 eV, nearly their own mean size, its only three in oxides were about 0.4 eV too shallow, and no gate oxide or silicon nitride was checked."], "members": [{"member": "(+2/+1)", "note": "Its own record has further notes.", "HSE06": 5.12, "DD-r²SCAN": 6.14, "HISS": 5.77, "r²SCAN": 4.28}, {"member": "(+1/0)", "note": "Its own record has further notes.", "HSE06": 5.85, "DD-r²SCAN": 6.98, "HISS": 6.55, "r²SCAN": 5.05}, {"member": "(0/-1)", "note": "Its own record has further notes.", "HSE06": 6.79, "DD-r²SCAN": 7.89, "HISS": 7.55, "r²SCAN": 5.93}, {"member": "(-1/-2)", "HSE06": 7.78, "DD-r²SCAN": 9.03, "HISS": 8.6, "r²SCAN": 7.01}], "agreement": {"margin": 0.03, "all methods": {"on_each_member's_sign": {"agree": 4, "disagree": 0}, "on_each_pair's_order": {"agree": 6, "disagree": 0}}, "DD-r²SCAN against HSE06": {"on_each_member's_sign": {"agree": 4, "disagree": 0}, "on_each_pair's_order": {"agree": 6, "disagree": 0}, "mean_difference": 1.12, "mean_absolute_difference_as_percent_of_the_mean_size": 17.6, "mean_absolute_difference_in_changes_between_members_as_percent_of_their_mean_size": 8.1}, "HISS against HSE06": {"on_each_member's_sign": {"agree": 4, "disagree": 0}, "on_each_pair's_order": {"agree": 6, "disagree": 0}, "mean_difference": 0.732, "mean_absolute_difference_as_percent_of_the_mean_size": 11.5, "mean_absolute_difference_in_changes_between_members_as_percent_of_their_mean_size": 6.4}, "r²SCAN against HSE06": {"on_each_member's_sign": {"agree": 4, "disagree": 0}, "on_each_pair's_order": {"agree": 6, "disagree": 0}, "mean_difference": -0.818, "mean_absolute_difference_as_percent_of_the_mean_size": 12.8, "mean_absolute_difference_in_changes_between_members_as_percent_of_their_mean_size": 3.5}}}, {"quantity": "the mean of the two charges' relaxation energies, in eV", "methods_and_checks": ["DFT, in supercells of 120 to 224 sites, with the screened hybrid HSE06, r²SCAN with 1/ε∞ of exact exchange (DD-r²SCAN), the middle-range hybrid HISS and plain r²SCAN. Each has its own band edges and its own curves, along the line between the two charges' minima. A small v is a vacancy. These missed their lab check: 20 in HSE06, mostly in GaN, were too large by 0.17 eV on average (53% of their mean), as an offset and not a factor, though changes within a host were good to 28%."], "members": [{"member": "(+2/+1)", "note": "Its own record has further notes.", "HSE06": 1.46, "DD-r²SCAN": 1.55, "HISS": 1.53, "r²SCAN": 1.44}, {"member": "(+1/0)", "note": "Its own record has further notes.", "HSE06": 1.08, "DD-r²SCAN": 1.13, "HISS": 1.14, "r²SCAN": 1.05}, {"member": "(0/-1)", "note": "Its own record has further notes.", "HSE06": 1.05, "DD-r²SCAN": 1.11, "HISS": 1.1, "r²SCAN": 1.05}, {"member": "(-1/-2)", "HSE06": 1.15, "DD-r²SCAN": 1.21, "HISS": 1.22, "r²SCAN": 1.11}], "agreement": {"margin": 0.03, "all methods": {"on_each_member's_sign": {"agree": 4, "disagree": 0}, "on_each_pair's_order": {"agree": 5, "disagree": 0}}, "DD-r²SCAN against HSE06": {"on_each_member's_sign": {"agree": 4, "disagree": 0}, "on_each_pair's_order": {"agree": 5, "disagree": 0}, "mean_difference": 0.065, "mean_absolute_difference_as_percent_of_the_mean_size": 5.5, "mean_absolute_difference_in_changes_between_members_as_percent_of_their_mean_size": 9.2}, "HISS against HSE06": {"on_each_member's_sign": {"agree": 4, "disagree": 0}, "on_each_pair's_order": {"agree": 5, "disagree": 0}, "mean_difference": 0.0625, "mean_absolute_difference_as_percent_of_the_mean_size": 5.3, "mean_absolute_difference_in_changes_between_members_as_percent_of_their_mean_size": 5.4}, "r²SCAN against HSE06": {"on_each_member's_sign": {"agree": 4, "disagree": 0}, "on_each_pair's_order": {"agree": 5, "disagree": 0}, "mean_difference": -0.0225, "mean_absolute_difference_as_percent_of_the_mean_size": 1.9, "mean_absolute_difference_in_changes_between_members_as_percent_of_their_mean_size": 10.0}}}, {"quantity": "the classical barrier to capturing an electron, in eV, where the level is in the gap and the curves give one under 2.5", "methods_and_checks": ["DFT, in supercells of 120 to 224 sites, with the screened hybrid HSE06, r²SCAN with 1/ε∞ of exact exchange (DD-r²SCAN), the middle-range hybrid HISS and plain r²SCAN. Each has its own band edges and its own curves, along the line between the two charges' minima. A small v is a vacancy. These missed their lab check: half of 16 in HSE06 were 0.12 to 2.3 eV where the measured activation energy is under 0.09, so a high one doesn't show that the real capture is slow."], "members": [{"member": "(+2/+1)", "note": "Its own record has further notes. HSE06's, DD-r²SCAN's and r²SCAN's rest on an extended curve."}, {"member": "(+1/0)", "note": "Its own record has further notes."}, {"member": "(0/-1)", "note": "Its own record has further notes.", "HSE06": 0.02, "r²SCAN": 0.01}, {"member": "(-1/-2)", "DD-r²SCAN": 0.0, "HISS": 0.03}]}]}